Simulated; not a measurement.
{"formula": "La7BBr12", "space_group": "R-3", "property": "band gap", "method": {"name": "HSE06, without phonons or spin–orbit coupling", "program": "dft", "known_error": "We have no test on such magnets, and in our tests on 44 magnetic insulators of 3d metals HSE06 missed the measured gap by 0.7 eV on average."}, "notes": ["Whether the gap is direct is judged in the zone of the magnetic cell, which is twice as large as the crystal's primitive cell and folds its bands.", "The remaining notes are on the crystal's structure and ground state.", "r²SCAN+rVV10 can choose the wrong magnetic order, or give one to a crystal that really has none."], "values": {"band_gap_eV": 0.37, "gap_type": "indirect", "least_direct_gap_eV": 0.44, "sizes_of_the_largest_moments_within_atomic_spheres_μB": {"B": 0.17, "La": 0.13}}, "structure": {"cell": {"a": 15.137, "c": 10.178}, "sites": [["La", "3a", 0, 0, 0], ["La", "18f", 0.0441, 0.1632, 0.3438], ["B", "3b", 0, 0, 0.5], ["Br", "18f", 0.0221, 0.5876, 0.165], ["Br", "18f", 0.0515, 0.1898, 0.8448]], "relaxed_in": "r²SCAN+rVV10", "starting_structure": "a calculated one from the Alexandria database"}, "ground_state": {"method": "r²SCAN+rVV10", "program": "dft", "energy_above_hull_meV_per_atom": 33, "band_gap_eV": 0.21, "magnetic_order": "antiferromagnetic"}, "run_times": {"this_property": ["HSE06 single point with band energies, 3 runs (40 atoms, 4 k-points, spin-polarised): from 2.5 min (bands at 4 k-points) to 3.8 min (bands at 7 k-points) on 32 vCPUs (Intel Xeon), summing to 9.2 min."]}}